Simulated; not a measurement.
{"fragment": "SiHCl2", "formula": "SiHCl2", "face": "Rh(111)", "about": "Part of a network of reactions for the thermal atomic layer deposition of Rh on itself. The slab was cut from the crystal at rev-vdW-DF2's lattice (a = 3.811 Å), and is 6.6 Å thick, with its lowest 50% of atoms held. In rev-vdW-DF2's tests of this slab with Cl, CO and an adatom, a finer k-mesh than the energies' moved an energy of adsorption by up to 0.01 eV (0.6%), a wider cell (where the site was the same) by 0.04 eV (2.1%), and more held layers by 0.06 eV (3.0%), where the percentages are of those energies' mean size. The clean slab has no moment in rev-vdW-DF2, but r²SCAN+rVV10 has a magnetic state that is 3 meV an atom lower, which isn't used.", "method": "Plane-wave PAW DFT. rev-vdW-DF2 made the structures and vibrations, from starts that learned potentials proposed, and r²SCAN+rVV10, optB88-vdW and RPBE are single points on those structures. optB88-vdW is close kin to rev-vdW-DF2, so their agreement shows little, and RPBE has no dispersion, so it binds large fragments too weakly. A star marks what is adsorbed. Each fragment is alone in its cell on a clean face, where a film that grows is crowded and rough. Energies are electronic, with no zero-point energy unless they say so. The slab is Rh64, with its lowest 32 atoms held, in a cell of 1.01 nm² by 22.5 Å, with a dipole correction. Its k-mesh is 2×2 shifted for structures and 3×3 shifted for energies, which are extrapolated from a Gaussian smearing of 0.2 eV. Each energy had a search for lower electronic states. rev-vdW-DF2's also tested for a magnet, and the other methods have spin only where it found one. Free molecules and solids were relaxed in rev-vdW-DF2 too, in cells and meshes of their own, and each method has one cutoff for them and the slab. Atoms count as bonded within 1.22 times the sum of their covalent radii plus 0.1 Å, and hollows of different stacking aren't told apart. Wavenumbers are with the slab held still, so by the reduced mass the stretch of a bond to one of its atoms is too low, by up to about half where that atom is much the lighter.", "search": "The learned potential PET-MAD relaxed 112 starts, which were made by docking it at random sites. It then tried 64 changes to the lowest. Another learned potential relaxed 144 more starts. DFT relaxed 5 of the proposed structures.", "known_errors": ["Against 9 binding energies of H, O and small molecules on Ru, Rh and Ir, derived from measurements, the mean absolute error was 0.33 eV (29% of the mean size) in rev-vdW-DF2, 0.49 (43%) in r²SCAN+rVV10, 0.33 (29%) in optB88-vdW and 0.29 (25%) in RPBE. In rev-vdW-DF2, all of them were too strong. RPBE's error is mostly that of NH₃ and two alkanes, which it binds too weakly or not at all. In rev-vdW-DF2, 7 differences between them of over 0.2 eV (0.61 on average) were 25% off, and 100% had the right sign. So rev-vdW-DF2 missed our pass mark (0.2 eV and 25%, with differences under 50% off and 85% right in sign). Trends between faces are barely tested. No measured case had a halogen, a precursor or a large ligand, or was on Mo or a compound.", "A random 75 early fragments were searched again, about three times as hard and from another seed. In rev-vdW-DF2 that found a state over 0.1 eV lower (3% of a mean formation energy) in 6 of them, by at most 0.8 eV. The larger ones among them had had about 50 to 65 starts on PET-MAD, where later ones have 112."], "first_starts_that_became_something_else_on_PET-MAD": {"SiCl2* + H*": 82, "SiCl* + Cl* + H*": 14, "SiHCl* + Cl*": 8, "2 Cl* + H* + Si*": 2, "others": 2}, "formation_energy_eV": {"reaction": "2 HCl(g) + SiH4(g) → SiHCl2* + 2.5 H2(g)", "rev-vdW-DF2": -3.35, "r²SCAN+rVV10": -3.73, "optB88-vdW": -3.36, "RPBE": -2.08, "range": "1.65 eV, 53% of their mean size (0.38 eV without RPBE)", "signs": "agree"}, "in_rev-vdW-DF2": {"bonded": "Cl to 1 Rh (×2); Si to 3 Rh", "bonds_to_the_slab_Å": {"Cl1–Rh(s)": [2.52], "Si2–Rh(s)": [2.24, 2.98, 2.98], "Cl4–Rh(s)": [2.52]}, "own_bonds_Å": {"Cl1–Si2": 2.18, "Si2–H3": 1.49, "Si2–Cl4": 2.18}, "bader_charge_e": 0.25, "bader_charges_e": {"Cl1": -0.64, "Si2": 2.13, "H3": -0.6, "Cl4": -0.64}, "work_function_eV": {"clean": 5.43, "with_it": 5.13}, "d_band_centre_of_the_bonded_atoms_when_clean_eV": -1.77, "largest_move_of_a_slab_atom_Å": 0.1, "wavenumbers_cm-1": "48 55 65 132 152 166 303 381 403 687 691 2126", "poses_and_their_eV_above_it_on_the_structures_mesh": [["Cl to 1 Rh (×2); Si to 3 Rh", 0.0], ["Cl to 1 Rh (×2); Si to 1 Rh", 0.09]], "structure_Å": "Cl1 0.00 0.00 2.57; Si2 -0.38 -2.11 2.17; H3 -1.08 -2.51 3.43; Cl4 1.64 -2.82 2.58; Rh(s) 0.31 -0.11 0.08; Rh(s) -1.04 -2.50 0.07; Rh(s) 1.71 -2.52 0.08"}, "run_times": ["a search for a fragment's poses with the learned potential PET-MAD (68 atoms): 506 s on 16 vCPUs (AMD EPYC).", "relaxations with a learned potential, and not DFT (68 atoms): 12 s on one shared H100.", "rev-vdW-DF2 relaxation of a slab, 6 runs (64 to 68 atoms): 27 to 117 s each on 16 vCPUs (AMD EPYC, Intel Xeon).", "rev-vdW-DF2 single point on a slab, with a search for lower electronic states, 4 runs (64 to 68 atoms): 21 to 322 s each on 16 vCPUs (AMD EPYC).", "r²SCAN+rVV10 single point on a slab, with a search for lower electronic states, 2 runs (64 to 68 atoms): 103 to 189 s each on 16 vCPUs (AMD EPYC).", "optB88-vdW single point on a slab, with a search for lower electronic states, 2 runs (64 to 68 atoms): 43 to 61 s each on 16 vCPUs (AMD EPYC).", "RPBE single point on a slab, with a search for lower electronic states, 2 runs (64 to 68 atoms): 26 to 71 s each on 16 vCPUs (AMD EPYC).", "rev-vdW-DF2 force constants of an adsorbate by finite differences in the DFT code (68 atoms): 377 s on 16 vCPUs (AMD EPYC)."]}